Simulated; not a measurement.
{"material": "amorphous Ga₂Ti₂O₇ on GaN", "family": "amorphous insulators on GaN and silicon carbide", "design": {"channel": "GaN", "host": "Ti", "guest": "Ga", "share": 0.5, "nitrogen": 0}, "what": "one periodic stack of amorphous Ga₂Ti₂O₇ and GaN(0001), with two interfaces", "formula": "Ga142Ti22H18N120O86", "method": "Quenched from the melt with the learned potential PET-MAD, and partly relaxed in r²SCAN with the channel's inner planes held. The barriers use this stack's line-up, HSE06 edges for the channel, and dielectric-dependent PBE0 edges for the vibrating glass. The channel is two mirrored halves, whose backs are capped with hydrogen and face each other across a gap.", "check_against_measurements": {"summary": "Barriers for holes were compared with 18 photoemission values from three groups, mostly of simple oxides on GaN. A change of insulator within one group's values was 0.63 eV off, against 1.03 eV for predicting no change, but among the metal oxides alone it was hardly better than predicting no change. Barriers for electrons failed the same check (1.6 eV off, no better than no change), and oxynitrides, the interface's own dipole and the other properties are unchecked.", "properties": {"barrier for holes": {"bar": "missed, with an error in a change of 0.63 eV, where 0.5 was allowed and predicting no change gives 1.03", "least_change_taken_as_resolved": "0.65 eV"}}, "failed": {"barrier for electrons": "an error in a change of 1.63 eV, against a bar of 0.50 and 1.60 for predicting no change"}}, "known_limit": "Against 12 measured cases on GaN and SiC, ten of this method's conduction edges were within about 0.8 eV, as often high as low. MgO's was about 3 eV too low, and that of an oxide of Al and Ti 1.5 eV too high. So a change in the barrier for electrons between insulators was no better than predicting none.", "caveats": ["By our own rule, a cell is partly crystallised if its cations' strongest Bragg peak is over half a perfect crystal's. Glassy ones have 0.15 to 0.4 of it, and some lie between.", "The hybrid's gaps of these glasses can miss those of real films by about 2 eV either way. Silica's is 9.9 eV against a measured 8.9 (Afanas'ev and Stesmans, 2000), and MgO's barriers on GaN are 2.3 eV for holes and 0.1 for electrons, against a measured 1.2 and 2.8 (Supardan and colleagues, 2019)."], "against_photoemission": "This very pair wasn't compared. In the check's Ga₂O₃ on GaN, the insulator's conduction edge over the channel's valence edge is 0.38 eV below one group's measured value, and the barrier for holes is within 0.1 eV of one group's measured value. In the check's TiO₂ on GaN, the insulator's conduction edge over the channel's valence edge is 0.53 eV above one group's measured value, and the barrier for holes is 0.34 eV above one group's measured value. This design may miss by another amount.", "quench_ps": 13.8, "partly_crystallised": false, "strongest_bragg_peak_of_the_cations": 0.31, "barriers_ev": {"electrons": 1.583, "holes": 0.624}, "r2scan_gap_at_one_k_point_ev": 2.12, "largest_force_left_ev_angstrom": 0.036, "structure_from_learned_potential": {"lattice_angstrom": [[9.567, 5.524, 0.0], [-9.567, 5.524, 0.0], [0.0, 0.0, 48.275]], "sites_fractional": [["Ga", 0.9962, 0.4962, 0.5822], ["Ga", 0.1661, 0.8307, 0.5803], ["Ga", 0.9966, 0.9952, 0.5803], ["Ga", 0.1693, 0.3362, 0.581], ["Ga", 0.3331, 0.6662, 0.5801], ["Ga", 0.3321, 0.1649, 0.581], ["Ga", 0.4965, 0.4972, 0.5803], ["Ga", 0.6647, 0.8302, 0.5791], ["Ga", 0.501, 0.0011, 0.5809], ["Ga", 0.6668, 0.3331, 0.5814], ["Ga", 0.8336, 0.6625, 0.5795], ["Ga", 0.8339, 0.1596, 0.5815], ["N", 0.1631, 0.6615, 0.568], ["N", 0.3332, 0.9984, 0.5679], ["N", 0.1643, 0.1652, 0.5687], ["N", 0.3325, 0.5009, 0.5666], ["N", 0.4985, 0.8337, 0.5672], ["N", 0.4991, 0.3309, 0.5679], ["N", 0.666, 0.6629, 0.5679], ["N", 0.8321, 0.9963, 0.5667], ["N", 0.6694, 0.1661, 0.5685], ["N", 0.8326, 0.4958, 0.5673], ["N", 0.0002, 0.8314, 0.5669], ["N", 0.9978, 0.3303, 0.5685], ["Ga", 0.1658, 0.6654, 0.5275], ["Ga", 0.3334, 0.9997, 0.5274], ["Ga", 0.1663, 0.1667, 0.5277], ["Ga", 0.333, 0.5002, 0.5269], ["Ga", 0.4995, 0.8335, 0.5271], ["Ga", 0.5002, 0.333, 0.5275], ["Ga", 0.6666, 0.666, 0.5272], ["Ga", 0.8335, 0.0001, 0.5268], ["Ga", 0.6675, 0.1667, 0.5278], ["Ga", 0.8336, 0.499, 0.5272], ["Ga", 0.0002, 0.8332, 0.527], ["Ga", 0.9996, 0.3332, 0.5279], ["N", 0.0, 0.5, 0.5141], ["N", 0.1667, 0.8333, 0.5141], ["N", 0.0, 0.0, 0.5141], ["N", 0.1667, 0.3333, 0.5141], ["N", 0.3333, 0.6667, 0.5141], ["N", 0.3333, 0.1667, 0.5141], ["N", 0.5, 0.5, 0.5141], ["N", 0.6667, 0.8333, 0.5141], ["N", 0.5, 0.0, 0.5141], ["N", 0.6667, 0.3333, 0.5141], ["N", 0.8333, 0.6667, 0.5141], ["N", 0.8333, 0.1667, 0.5141], ["Ga", 0.0, 0.5, 0.4736], ["Ga", 0.1667, 0.8333, 0.4736], ["Ga", 0.0, 0.0, 0.4736], ["Ga", 0.1667, 0.3333, 0.4736], ["Ga", 0.3333, 0.6667, 0.4736], ["Ga", 0.3333, 0.1667, 0.4736], ["Ga", 0.5, 0.5, 0.4736], ["Ga", 0.6667, 0.8333, 0.4736], ["Ga", 0.5, 0.0, 0.4736], ["Ga", 0.6667, 0.3333, 0.4736], ["Ga", 0.8333, 0.6667, 0.4736], ["Ga", 0.8333, 0.1667, 0.4736], ["N", 0.1667, 0.6667, 0.4603], ["N", 0.3333, 1.0, 0.4603], ["N", 0.1667, 0.1667, 0.4603], ["N", 0.3333, 0.5, 0.4603], ["N", 0.5, 0.8333, 0.4603], ["N", 0.5, 0.3333, 0.4603], ["N", 0.6667, 0.6667, 0.4603], ["N", 0.8333, 1.0, 0.4603], ["N", 0.6667, 0.1667, 0.4603], ["N", 0.8333, 0.5, 0.4603], ["N", 0.0, 0.8333, 0.4603], ["N", 1.0, 0.3333, 0.4603], ["Ga", 0.1667, 0.6667, 0.4198], ["Ga", 0.3333, 1.0, 0.4198], ["Ga", 0.1667, 0.1667, 0.4198], ["Ga", 0.3333, 0.5, 0.4198], ["Ga", 0.5, 0.8333, 0.4198], ["Ga", 0.5, 0.3333, 0.4198], ["Ga", 0.6667, 0.6667, 0.4198], ["Ga", 0.8333, 1.0, 0.4198], ["Ga", 0.6667, 0.1667, 0.4198], ["Ga", 0.8333, 0.5, 0.4198], ["Ga", 0.0, 0.8333, 0.4198], ["Ga", 1.0, 0.3333, 0.4198], ["N", 0.0, 0.5, 0.4065], ["N", 0.1667, 0.8333, 0.4065], ["N", 0.0, 0.0, 0.4065], ["N", 0.1667, 0.3333, 0.4065], ["N", 0.3333, 0.6667, 0.4065], ["N", 0.3333, 0.1667, 0.4065], ["N", 0.5, 0.5, 0.4065], ["N", 0.6667, 0.8333, 0.4065], ["N", 0.5, 0.0, 0.4065], ["N", 0.6667, 0.3333, 0.4065], ["N", 0.8333, 0.6667, 0.4065], ["N", 0.8333, 0.1667, 0.4065], ["Ga", 0.0, 0.5, 0.366], ["Ga", 0.1667, 0.8333, 0.366], ["Ga", 0.0, 0.0, 0.366], ["Ga", 0.1667, 0.3333, 0.366], ["Ga", 0.3333, 0.6667, 0.366], ["Ga", 0.3333, 0.1667, 0.366], ["Ga", 0.5, 0.5, 0.366], ["Ga", 0.6667, 0.8333, 0.366], ["Ga", 0.5, 0.0, 0.366], ["Ga", 0.6667, 0.3333, 0.366], ["Ga", 0.8333, 0.6667, 0.366], ["Ga", 0.8333, 0.1667, 0.366], ["N", 0.1667, 0.6667, 0.3527], ["N", 0.3333, 1.0, 0.3527], ["N", 0.1667, 0.1667, 0.3527], ["N", 0.3333, 0.5, 0.3527], ["N", 0.5, 0.8333, 0.3527], ["N", 0.5, 0.3333, 0.3527], ["N", 0.6667, 0.6667, 0.3527], ["N", 0.8333, 1.0, 0.3527], ["N", 0.6667, 0.1667, 0.3527], ["N", 0.8333, 0.5, 0.3527], ["N", 0.0, 0.8333, 0.3527], ["N", 1.0, 0.3333, 0.3527], ["H", 0.3333, 1.0, 0.3316], ["H", 0.1667, 0.1667, 0.3316], ["H", 0.3333, 0.5, 0.3316], ["H", 0.5, 0.8333, 0.3316], ["H", 0.6667, 0.6667, 0.3316], ["H", 0.6667, 0.1667, 0.3316], ["H", 0.8333, 0.5, 0.3316], ["H", 0.0, 0.8333, 0.3316], ["H", 1.0, 0.3333, 0.3316], ["Ga", 0.0, 0.5034, 0.0013], ["Ga", 0.1686, 0.8344, 0.0029], ["Ga", 0.0024, 0.0047, 0.9988], ["Ga", 0.1747, 0.3381, 0.0008], ["Ga", 0.335, 0.6676, 0.0025], ["Ga", 0.3328, 0.163, 0.9998], ["Ga", 0.5027, 0.5056, 0.0017], ["Ga", 0.6699, 0.8333, 0.0006], ["Ga", 0.5018, 0.0021, 0.0001], ["Ga", 0.6711, 0.3361, 0.999], ["Ga", 0.8329, 0.6669, 0.0007], ["Ga", 0.8332, 0.1641, 0.9978], ["N", 0.1673, 0.6669, 0.0151], ["N", 0.3368, 0.0018, 0.0146], ["N", 0.1687, 0.1674, 0.0133], ["N", 0.3356, 0.5022, 0.0153], ["N", 0.5039, 0.8368, 0.013], ["N", 0.5013, 0.3331, 0.0113], ["N", 0.6706, 0.6694, 0.0149], ["N", 0.8364, 0.0034, 0.013], ["N", 0.6705, 0.1692, 0.0123], ["N", 0.832, 0.5005, 0.0141], ["N", 0.9997, 0.8363, 0.0124], ["N", 0.0008, 0.3326, 0.0112], ["Ga", 0.1667, 0.6664, 0.0547], ["Ga", 0.3344, 0.0008, 0.0544], ["Ga", 0.1669, 0.1663, 0.0537], ["Ga", 0.3335, 0.5001, 0.0548], ["Ga", 0.501, 0.8342, 0.0538], ["Ga", 0.5003, 0.333, 0.0531], ["Ga", 0.6674, 0.6673, 0.0545], ["Ga", 0.8341, 0.0009, 0.0534], ["Ga", 0.6677, 0.1672, 0.0532], ["Ga", 0.8327, 0.5, 0.0541], ["Ga", 0.9994, 0.834, 0.0536], ["Ga", 0.9998, 0.3326, 0.053], ["N", 0.0, 0.5, 0.0671], ["N", 0.1667, 0.8333, 0.0671], ["N", 0.0, 0.0, 0.0671], ["N", 0.1667, 0.3333, 0.0671], ["N", 0.3333, 0.6667, 0.0671], ["N", 0.3333, 0.1667, 0.0671], ["N", 0.5, 0.5, 0.0671], ["N", 0.6667, 0.8333, 0.0671], ["N", 0.5, 0.0, 0.0671], ["N", 0.6667, 0.3333, 0.0671], ["N", 0.8333, 0.6667, 0.0671], ["N", 0.8333, 0.1667, 0.0671], ["Ga", 0.0, 0.5, 0.1076], ["Ga", 0.1667, 0.8333, 0.1076], ["Ga", 0.0, 0.0, 0.1076], ["Ga", 0.1667, 0.3333, 0.1076], ["Ga", 0.3333, 0.6667, 0.1076], ["Ga", 0.3333, 0.1667, 0.1076], ["Ga", 0.5, 0.5, 0.1076], ["Ga", 0.6667, 0.8333, 0.1076], ["Ga", 0.5, 0.0, 0.1076], ["Ga", 0.6667, 0.3333, 0.1076], ["Ga", 0.8333, 0.6667, 0.1076], ["Ga", 0.8333, 0.1667, 0.1076], ["N", 0.1667, 0.6667, 0.1209], ["N", 0.3333, 1.0, 0.1209], ["N", 0.1667, 0.1667, 0.1209], ["N", 0.3333, 0.5, 0.1209], ["N", 0.5, 0.8333, 0.1209], ["N", 0.5, 0.3333, 0.1209], ["N", 0.6667, 0.6667, 0.1209], ["N", 0.8333, 1.0, 0.1209], ["N", 0.6667, 0.1667, 0.1209], ["N", 0.8333, 0.5, 0.1209], ["N", 0.0, 0.8333, 0.1209], ["N", 1.0, 0.3333, 0.1209], ["Ga", 0.1667, 0.6667, 0.1614], ["Ga", 0.3333, 1.0, 0.1614], ["Ga", 0.1667, 0.1667, 0.1614], ["Ga", 0.3333, 0.5, 0.1614], ["Ga", 0.5, 0.8333, 0.1614], ["Ga", 0.5, 0.3333, 0.1614], ["Ga", 0.6667, 0.6667, 0.1614], ["Ga", 0.8333, 1.0, 0.1614], ["Ga", 0.6667, 0.1667, 0.1614], ["Ga", 0.8333, 0.5, 0.1614], ["Ga", 0.0, 0.8333, 0.1614], ["Ga", 1.0, 0.3333, 0.1614], ["N", 0.0, 0.5, 0.1747], ["N", 0.1667, 0.8333, 0.1747], ["N", 0.0, 0.0, 0.1747], ["N", 0.1667, 0.3333, 0.1747], ["N", 0.3333, 0.6667, 0.1747], ["N", 0.3333, 0.1667, 0.1747], ["N", 0.5, 0.5, 0.1747], ["N", 0.6667, 0.8333, 0.1747], ["N", 0.5, 0.0, 0.1747], ["N", 0.6667, 0.3333, 0.1747], ["N", 0.8333, 0.6667, 0.1747], ["N", 0.8333, 0.1667, 0.1747], ["Ga", 0.0, 0.5, 0.2152], ["Ga", 0.1667, 0.8333, 0.2152], ["Ga", 0.0, 0.0, 0.2152], ["Ga", 0.1667, 0.3333, 0.2152], ["Ga", 0.3333, 0.6667, 0.2152], ["Ga", 0.3333, 0.1667, 0.2152], ["Ga", 0.5, 0.5, 0.2152], ["Ga", 0.6667, 0.8333, 0.2152], ["Ga", 0.5, 0.0, 0.2152], ["Ga", 0.6667, 0.3333, 0.2152], ["Ga", 0.8333, 0.6667, 0.2152], ["Ga", 0.8333, 0.1667, 0.2152], ["N", 0.1667, 0.6667, 0.2285], ["N", 0.3333, 1.0, 0.2285], ["N", 0.1667, 0.1667, 0.2285], ["N", 0.3333, 0.5, 0.2285], ["N", 0.5, 0.8333, 0.2285], ["N", 0.5, 0.3333, 0.2285], ["N", 0.6667, 0.6667, 0.2285], ["N", 0.8333, 1.0, 0.2285], ["N", 0.6667, 0.1667, 0.2285], ["N", 0.8333, 0.5, 0.2285], ["N", 0.0, 0.8333, 0.2285], ["N", 1.0, 0.3333, 0.2285], ["H", 0.3333, 1.0, 0.2496], ["H", 0.1667, 0.1667, 0.2496], ["H", 0.3333, 0.5, 0.2496], ["H", 0.5, 0.8333, 0.2496], ["H", 0.6667, 0.6667, 0.2496], ["H", 0.6667, 0.1667, 0.2496], ["H", 0.8333, 0.5, 0.2496], ["H", 0.0, 0.8333, 0.2496], ["H", 1.0, 0.3333, 0.2496], ["O", 0.7473, 0.2716, 0.6618], ["O", 0.9035, 0.4741, 0.6896], ["O", 0.3257, 0.153, 0.6187], ["Ga", 0.2578, 0.4279, 0.7848], ["O", 0.9879, 0.8266, 0.7068], ["O", 0.0003, 0.3073, 0.6712], ["O", 0.9485, 0.3208, 0.7229], ["O", 0.3962, 0.4559, 0.8671], ["Ti", 0.7328, 0.5055, 0.7926], ["O", 0.3333, 0.17, 0.8313], ["O", 0.0295, 0.8627, 0.8978], ["O", 0.5025, 0.6338, 0.6634], ["Ga", 0.1705, 0.6648, 0.9468], ["O", 0.0105, 0.0437, 0.9603], ["Ti", 0.5879, 0.42, 0.7274], ["Ti", 0.1747, 0.6872, 0.6433], ["O", 0.0873, 0.1311, 0.7207], ["O", 0.5126, 0.5565, 0.9656], ["O", 0.1469, 0.8098, 0.6182], ["O", 0.2815, 0.8118, 0.9215], ["O", 0.5252, 0.3225, 0.8711], ["O", 0.8802, 0.0285, 0.6776], ["O", 0.6461, 0.2969, 0.7154], ["O", 0.4634, 0.3218, 0.9224], ["O", 0.16, 0.962, 0.7594], ["Ti", 0.4366, 0.351, 0.8385], ["O", 0.1727, 0.3661, 0.6187], ["Ga", 0.7, 0.9542, 0.6965], ["O", 0.4974, 0.0273, 0.962], ["O", 0.1276, 0.0076, 0.6639], ["O", 0.7107, 0.3469, 0.9601], ["Ga", 0.342, 0.5186, 0.9449], ["O", 0.8059, 0.1333, 0.9576], ["O", 0.7058, 0.8392, 0.9633], ["O", 0.9809, 0.6485, 0.7506], ["O", 0.5974, 0.4441, 0.8195], ["O", 0.5145, 0.0106, 0.6197], ["Ti", 0.0743, 0.4583, 0.693], ["Ga", 0.8855, 0.7588, 0.8308], ["O", 0.6156, 0.4511, 0.7629], ["Ga", 0.1671, 0.0234, 0.8407], ["O", 0.2151, 0.5913, 0.8314], ["O", 0.9036, 0.0704, 0.9041], ["Ga", 0.0141, 0.9954, 0.6941], ["O", 0.2968, 0.1164, 0.9618], ["Ti", 0.6685, 0.6738, 0.9401], ["O", 0.9895, 0.4797, 0.6217], ["Ti", 0.9498, 0.6556, 0.7136], ["O", 0.4561, 0.4895, 0.6168], ["Ga", 0.0833, 0.2906, 0.7384], ["O", 0.997, 0.5417, 0.9645], ["O", 0.1224, 0.7103, 0.796], ["Ti", 0.296, 0.1588, 0.6542], ["O", 0.4518, 0.1481, 0.6688], ["Ga", 0.0221, 0.5398, 0.776], ["O", 0.8081, 0.6458, 0.962], ["O", 0.6718, 0.3336, 0.6195], ["Ti", 0.9667, 0.797, 0.6381], ["Ga", 0.0709, 0.1997, 0.8873], ["O", 0.1369, 0.6602, 0.7069], ["O", 0.8648, 0.3737, 0.9164], ["Ti", 0.13, 0.6976, 0.8359], ["O", 0.8543, 0.646, 0.6172], ["Ga", 0.8428, 0.9907, 0.9402], ["Ti", 0.8506, 0.5339, 0.9373], ["Ti", 0.3965, 0.576, 0.7272], ["O", 0.1365, 0.6452, 0.8768], ["Ga", 0.2521, 0.4728, 0.85], ["O", 0.6975, 0.5124, 0.6627], ["O", 0.2269, 0.3475, 0.9639], ["Ti", 0.8106, 0.9584, 0.641], ["Ga", 0.5857, 0.1712, 0.6416], ["O", 0.5009, 0.5097, 0.7097], ["Ga", 0.0018, 0.3207, 0.6342], ["O", 0.4291, 0.7481, 0.7164], ["O", 0.6414, 0.9407, 0.66], ["O", 0.401, 0.5593, 0.7631], ["O", 0.0096, 0.6368, 0.9181], ["O", 0.3054, 0.0305, 0.907], ["Ga", 0.4938, 0.8416, 0.6367], ["O", 0.2008, 0.549, 0.6616], ["O", 0.8674, 0.1451, 0.6198], ["Ti", 0.6538, 0.6501, 0.6832], ["O", 0.3145, 0.65, 0.9649], ["O", 0.1921, 0.262, 0.7646], ["Ga", 0.8933, 0.9046, 0.8849], ["O", 0.8432, 0.6991, 0.7933], ["O", 0.1783, 0.5145, 0.9232], ["O", 0.0551, 0.0667, 0.8622], ["O", 0.2088, 0.8819, 0.8548], ["O", 0.3118, 0.3273, 0.6623], ["Ti", 0.3139, 0.801, 0.7013], ["Ga", 0.2236, 0.1312, 0.7454], ["Ti", 0.8145, 0.4695, 0.65], ["O", 0.216, 0.4496, 0.7163], ["O", 0.9559, 0.9474, 0.6177], ["O", 0.7073, 0.5498, 0.9155], ["O", 0.3494, 0.958, 0.7165], ["Ga", 0.187, 0.1812, 0.9453], ["O", 0.2095, 0.2534, 0.9116], ["Ga", 0.4674, 0.1891, 0.8983], ["O", 0.0891, 0.3688, 0.8732], ["Ti", 0.7269, 0.2233, 0.9366], ["O", 0.5966, 0.1442, 0.911], ["O", 0.2974, 0.3965, 0.8195], ["Ti", 0.0525, 0.4882, 0.8979], ["Ti", 0.3352, 0.975, 0.9437], ["O", 0.4874, 0.5887, 0.9176], ["O", 0.1908, 0.8338, 0.9654], ["O", 0.6622, 0.0816, 0.7101], ["O", 0.9484, 0.634, 0.8404], ["Ti", 0.5192, 0.4569, 0.8987], ["O", 0.7923, 0.7921, 0.8566], ["O", 0.0113, 0.6763, 0.6591], ["Ti", 0.3483, 0.4862, 0.6438], ["O", 0.8443, 0.4347, 0.7902], ["O", 0.8151, 0.7915, 0.6571], ["Ga", 0.0459, 0.8165, 0.7801], ["O", 0.0453, 0.9084, 0.8147], ["Ti", 0.1634, 0.827, 0.893], ["Ga", 0.7877, 0.2683, 0.7007], ["O", 0.6924, 0.7924, 0.7062], ["O", 0.6554, 0.846, 0.6167], ["O", 0.7731, 0.8231, 0.9171], ["O", 0.3391, 0.6915, 0.6186], ["O", 0.1035, 0.434, 0.7709], ["O", 0.3976, 0.228, 0.7276], ["O", 0.7514, 0.5774, 0.7132], ["Ga", 0.4789, 0.1343, 0.7084], ["O", 0.3341, 0.8255, 0.6622]]}, "structure_after_r2scan": {"lattice_angstrom": [[9.567, 5.524, 0.0], [-9.567, 5.524, 0.0], [0.0, 0.0, 48.275]], "sites_fractional": [["Ga", 0.9955, 0.4967, 0.5822], ["Ga", 0.1648, 0.8318, 0.5804], ["Ga", 0.9949, 0.9955, 0.5808], ["Ga", 0.1686, 0.3372, 0.5814], ["Ga", 0.3321, 0.6675, 0.5802], ["Ga", 0.3309, 0.1653, 0.5815], ["Ga", 0.4955, 0.4979, 0.5809], ["Ga", 0.6639, 0.8315, 0.5794], ["Ga", 0.5005, 0.003, 0.5807], ["Ga", 0.6662, 0.3344, 0.5814], ["Ga", 0.8327, 0.663, 0.5801], ["Ga", 0.8333, 0.1604, 0.5817], ["N", 0.1621, 0.6626, 0.568], ["N", 0.3322, 0.9994, 0.568], ["N", 0.1633, 0.1658, 0.569], ["N", 0.3318, 0.5019, 0.5669], ["N", 0.4978, 0.835, 0.5672], ["N", 0.4979, 0.3316, 0.5681], ["N", 0.6651, 0.6638, 0.5682], ["N", 0.8313, 0.9971, 0.5668], ["N", 0.6693, 0.1676, 0.5685], ["N", 0.8322, 0.497, 0.5674], ["N", 0.9987, 0.8318, 0.5671], ["N", 0.9975, 0.3311, 0.5685], ["Ga", 0.1656, 0.6656, 0.5276], ["Ga", 0.3333, 1.0, 0.5275], ["Ga", 0.1662, 0.1667, 0.528], ["Ga", 0.333, 0.5002, 0.5271], ["Ga", 0.4995, 0.8337, 0.5271], ["Ga", 0.4999, 0.3331, 0.5277], ["Ga", 0.6665, 0.6661, 0.5275], ["Ga", 0.8334, 0.0002, 0.527], ["Ga", 0.6676, 0.167, 0.5278], ["Ga", 0.8336, 0.4993, 0.5273], ["Ga", 0.9999, 0.8333, 0.5272], ["Ga", 0.9996, 0.3332, 0.528], ["N", 0.0, 0.5, 0.5141], ["N", 0.1667, 0.8333, 0.5141], ["N", 0.0, 0.0, 0.5141], ["N", 0.1667, 0.3333, 0.5141], ["N", 0.3333, 0.6667, 0.5141], ["N", 0.3333, 0.1667, 0.5141], ["N", 0.5, 0.5, 0.5141], ["N", 0.6667, 0.8333, 0.5141], ["N", 0.5, 0.0, 0.5141], ["N", 0.6667, 0.3333, 0.5141], ["N", 0.8333, 0.6667, 0.5141], ["N", 0.8333, 0.1667, 0.5141], ["Ga", 0.0, 0.5, 0.4736], ["Ga", 0.1667, 0.8333, 0.4736], ["Ga", 0.0, 0.0, 0.4736], ["Ga", 0.1667, 0.3333, 0.4736], ["Ga", 0.3333, 0.6667, 0.4736], ["Ga", 0.3333, 0.1667, 0.4736], ["Ga", 0.5, 0.5, 0.4736], ["Ga", 0.6667, 0.8333, 0.4736], ["Ga", 0.5, 0.0, 0.4736], ["Ga", 0.6667, 0.3333, 0.4736], ["Ga", 0.8333, 0.6667, 0.4736], ["Ga", 0.8333, 0.1667, 0.4736], ["N", 0.1667, 0.6667, 0.4603], ["N", 0.3333, 1.0, 0.4603], ["N", 0.1667, 0.1667, 0.4603], ["N", 0.3333, 0.5, 0.4603], ["N", 0.5, 0.8333, 0.4603], ["N", 0.5, 0.3333, 0.4603], ["N", 0.6667, 0.6667, 0.4603], ["N", 0.8333, 1.0, 0.4603], ["N", 0.6667, 0.1667, 0.4603], ["N", 0.8333, 0.5, 0.4603], ["N", 0.0, 0.8333, 0.4603], ["N", 1.0, 0.3333, 0.4603], ["Ga", 0.1667, 0.6667, 0.4198], ["Ga", 0.3333, 1.0, 0.4198], ["Ga", 0.1667, 0.1667, 0.4198], ["Ga", 0.3333, 0.5, 0.4198], ["Ga", 0.5, 0.8333, 0.4198], ["Ga", 0.5, 0.3333, 0.4198], ["Ga", 0.6667, 0.6667, 0.4198], ["Ga", 0.8333, 1.0, 0.4198], ["Ga", 0.6667, 0.1667, 0.4198], ["Ga", 0.8333, 0.5, 0.4198], ["Ga", 0.0, 0.8333, 0.4198], ["Ga", 1.0, 0.3333, 0.4198], ["N", 0.0, 0.5, 0.4065], ["N", 0.1667, 0.8333, 0.4065], ["N", 0.0, 0.0, 0.4065], ["N", 0.1667, 0.3333, 0.4065], ["N", 0.3333, 0.6667, 0.4065], ["N", 0.3333, 0.1667, 0.4065], ["N", 0.5, 0.5, 0.4065], ["N", 0.6667, 0.8333, 0.4065], ["N", 0.5, 0.0, 0.4065], ["N", 0.6667, 0.3333, 0.4065], ["N", 0.8333, 0.6667, 0.4065], ["N", 0.8333, 0.1667, 0.4065], ["Ga", 0.0, 0.5, 0.366], ["Ga", 0.1667, 0.8333, 0.366], ["Ga", 0.0, 0.0, 0.366], ["Ga", 0.1667, 0.3333, 0.366], ["Ga", 0.3333, 0.6667, 0.366], ["Ga", 0.3333, 0.1667, 0.366], ["Ga", 0.5, 0.5, 0.366], ["Ga", 0.6667, 0.8333, 0.366], ["Ga", 0.5, 0.0, 0.366], ["Ga", 0.6667, 0.3333, 0.366], ["Ga", 0.8333, 0.6667, 0.366], ["Ga", 0.8333, 0.1667, 0.366], ["N", 0.1667, 0.6667, 0.3527], ["N", 0.3333, 1.0, 0.3527], ["N", 0.1667, 0.1667, 0.3527], ["N", 0.3333, 0.5, 0.3527], ["N", 0.5, 0.8333, 0.3527], ["N", 0.5, 0.3333, 0.3527], ["N", 0.6667, 0.6667, 0.3527], ["N", 0.8333, 1.0, 0.3527], ["N", 0.6667, 0.1667, 0.3527], ["N", 0.8333, 0.5, 0.3527], ["N", 0.0, 0.8333, 0.3527], ["N", 1.0, 0.3333, 0.3527], ["H", 0.3333, 1.0, 0.3316], ["H", 0.1667, 0.1667, 0.3316], ["H", 0.3333, 0.5, 0.3316], ["H", 0.5, 0.8333, 0.3316], ["H", 0.6667, 0.6667, 0.3316], ["H", 0.6667, 0.1667, 0.3316], ["H", 0.8333, 0.5, 0.3316], ["H", 0.0, 0.8333, 0.3316], ["H", 1.0, 0.3333, 0.3316], ["Ga", 0.0002, 0.5036, 0.0011], ["Ga", 0.1689, 0.8345, 0.0026], ["Ga", 0.0022, 0.0047, 0.9989], ["Ga", 0.1748, 0.338, 0.0007], ["Ga", 0.3347, 0.6672, 0.0023], ["Ga", 0.3323, 0.1627, 0.9998], ["Ga", 0.5028, 0.5054, 0.0015], ["Ga", 0.6696, 0.8329, 0.0004], ["Ga", 0.5015, 0.0022, 1.0], ["Ga", 0.6715, 0.336, 0.9988], ["Ga", 0.8328, 0.6665, 0.0004], ["Ga", 0.833, 0.1636, 0.9977], ["N", 0.1675, 0.6671, 0.015], ["N", 0.3367, 0.0018, 0.0146], ["N", 0.1687, 0.1675, 0.0134], ["N", 0.3359, 0.5022, 0.0153], ["N", 0.5038, 0.8366, 0.0129], ["N", 0.5017, 0.333, 0.0113], ["N", 0.6708, 0.6693, 0.0148], ["N", 0.8361, 0.003, 0.013], ["N", 0.6707, 0.1692, 0.0123], ["N", 0.8322, 0.5005, 0.014], ["N", 0.9999, 0.8363, 0.0123], ["N", 0.0009, 0.3326, 0.0112], ["Ga", 0.1667, 0.6665, 0.0546], ["Ga", 0.3343, 0.0007, 0.0543], ["Ga", 0.1668, 0.1664, 0.0536], ["Ga", 0.3335, 0.5001, 0.0547], ["Ga", 0.5009, 0.8342, 0.0536], ["Ga", 0.5004, 0.333, 0.053], ["Ga", 0.6675, 0.6673, 0.0543], ["Ga", 0.834, 0.0009, 0.0534], ["Ga", 0.6677, 0.1672, 0.0531], ["Ga", 0.8327, 0.5001, 0.054], ["Ga", 0.9993, 0.8339, 0.0534], ["Ga", 0.9998, 0.3326, 0.0529], ["N", 0.0, 0.5, 0.0671], ["N", 0.1667, 0.8333, 0.0671], ["N", 0.0, 0.0, 0.0671], ["N", 0.1667, 0.3333, 0.0671], ["N", 0.3333, 0.6667, 0.0671], ["N", 0.3333, 0.1667, 0.0671], ["N", 0.5, 0.5, 0.0671], ["N", 0.6667, 0.8333, 0.0671], ["N", 0.5, 0.0, 0.0671], ["N", 0.6667, 0.3333, 0.0671], ["N", 0.8333, 0.6667, 0.0671], ["N", 0.8333, 0.1667, 0.0671], ["Ga", 0.0, 0.5, 0.1076], ["Ga", 0.1667, 0.8333, 0.1076], ["Ga", 0.0, 0.0, 0.1076], ["Ga", 0.1667, 0.3333, 0.1076], ["Ga", 0.3333, 0.6667, 0.1076], ["Ga", 0.3333, 0.1667, 0.1076], ["Ga", 0.5, 0.5, 0.1076], ["Ga", 0.6667, 0.8333, 0.1076], ["Ga", 0.5, 0.0, 0.1076], ["Ga", 0.6667, 0.3333, 0.1076], ["Ga", 0.8333, 0.6667, 0.1076], ["Ga", 0.8333, 0.1667, 0.1076], ["N", 0.1667, 0.6667, 0.1209], ["N", 0.3333, 1.0, 0.1209], ["N", 0.1667, 0.1667, 0.1209], ["N", 0.3333, 0.5, 0.1209], ["N", 0.5, 0.8333, 0.1209], ["N", 0.5, 0.3333, 0.1209], ["N", 0.6667, 0.6667, 0.1209], ["N", 0.8333, 1.0, 0.1209], ["N", 0.6667, 0.1667, 0.1209], ["N", 0.8333, 0.5, 0.1209], ["N", 0.0, 0.8333, 0.1209], ["N", 1.0, 0.3333, 0.1209], ["Ga", 0.1667, 0.6667, 0.1614], ["Ga", 0.3333, 1.0, 0.1614], ["Ga", 0.1667, 0.1667, 0.1614], ["Ga", 0.3333, 0.5, 0.1614], ["Ga", 0.5, 0.8333, 0.1614], ["Ga", 0.5, 0.3333, 0.1614], ["Ga", 0.6667, 0.6667, 0.1614], ["Ga", 0.8333, 1.0, 0.1614], ["Ga", 0.6667, 0.1667, 0.1614], ["Ga", 0.8333, 0.5, 0.1614], ["Ga", 0.0, 0.8333, 0.1614], ["Ga", 1.0, 0.3333, 0.1614], ["N", 0.0, 0.5, 0.1747], ["N", 0.1667, 0.8333, 0.1747], ["N", 0.0, 0.0, 0.1747], ["N", 0.1667, 0.3333, 0.1747], ["N", 0.3333, 0.6667, 0.1747], ["N", 0.3333, 0.1667, 0.1747], ["N", 0.5, 0.5, 0.1747], ["N", 0.6667, 0.8333, 0.1747], ["N", 0.5, 0.0, 0.1747], ["N", 0.6667, 0.3333, 0.1747], ["N", 0.8333, 0.6667, 0.1747], ["N", 0.8333, 0.1667, 0.1747], ["Ga", 0.0, 0.5, 0.2152], ["Ga", 0.1667, 0.8333, 0.2152], ["Ga", 0.0, 0.0, 0.2152], ["Ga", 0.1667, 0.3333, 0.2152], ["Ga", 0.3333, 0.6667, 0.2152], ["Ga", 0.3333, 0.1667, 0.2152], ["Ga", 0.5, 0.5, 0.2152], ["Ga", 0.6667, 0.8333, 0.2152], ["Ga", 0.5, 0.0, 0.2152], ["Ga", 0.6667, 0.3333, 0.2152], ["Ga", 0.8333, 0.6667, 0.2152], ["Ga", 0.8333, 0.1667, 0.2152], ["N", 0.1667, 0.6667, 0.2285], ["N", 0.3333, 1.0, 0.2285], ["N", 0.1667, 0.1667, 0.2285], ["N", 0.3333, 0.5, 0.2285], ["N", 0.5, 0.8333, 0.2285], ["N", 0.5, 0.3333, 0.2285], ["N", 0.6667, 0.6667, 0.2285], ["N", 0.8333, 1.0, 0.2285], ["N", 0.6667, 0.1667, 0.2285], ["N", 0.8333, 0.5, 0.2285], ["N", 0.0, 0.8333, 0.2285], ["N", 1.0, 0.3333, 0.2285], ["H", 0.3333, 1.0, 0.2496], ["H", 0.1667, 0.1667, 0.2496], ["H", 0.3333, 0.5, 0.2496], ["H", 0.5, 0.8333, 0.2496], ["H", 0.6667, 0.6667, 0.2496], ["H", 0.6667, 0.1667, 0.2496], ["H", 0.8333, 0.5, 0.2496], ["H", 0.0, 0.8333, 0.2496], ["H", 1.0, 0.3333, 0.2496], ["O", 0.747, 0.2737, 0.6614], ["O", 0.9029, 0.4758, 0.6892], ["O", 0.3249, 0.1526, 0.6192], ["Ga", 0.2577, 0.4312, 0.7842], ["O", 0.9822, 0.8262, 0.7068], ["O", 0.0009, 0.3089, 0.6713], ["O", 0.9464, 0.3198, 0.7226], ["O", 0.3927, 0.4519, 0.8672], ["Ti", 0.7281, 0.5016, 0.7928], ["O", 0.3305, 0.1685, 0.8317], ["O", 0.0331, 0.8648, 0.8978], ["O", 0.4959, 0.6238, 0.665], ["Ga", 0.1694, 0.6627, 0.9463], ["O", 0.0094, 0.0433, 0.9605], ["Ti", 0.5817, 0.4146, 0.7281], ["Ti", 0.1717, 0.6883, 0.6428], ["O", 0.0869, 0.1324, 0.7204], ["O", 0.5121, 0.5547, 0.9654], ["O", 0.1429, 0.8112, 0.6181], ["O", 0.2821, 0.8102, 0.9214], ["O", 0.5248, 0.3223, 0.8713], ["O", 0.8699, 0.027, 0.6784], ["O", 0.6498, 0.3009, 0.7157], ["O", 0.4652, 0.3198, 0.9228], ["O", 0.1554, 0.9642, 0.7603], ["Ti", 0.4341, 0.3496, 0.8384], ["O", 0.1709, 0.368, 0.6191], ["Ga", 0.6854, 0.9468, 0.697], ["O", 0.4958, 0.0262, 0.962], ["O", 0.1214, 0.0063, 0.664], ["O", 0.7111, 0.3467, 0.96], ["Ga", 0.3416, 0.5177, 0.9445], ["O", 0.8064, 0.1333, 0.9578], ["O", 0.7032, 0.8378, 0.9631], ["O", 0.9764, 0.6488, 0.7509], ["O", 0.5989, 0.4431, 0.8207], ["O", 0.5131, 0.0154, 0.6195], ["Ti", 0.0741, 0.4612, 0.6931], ["Ga", 0.8818, 0.754, 0.8311], ["O", 0.6079, 0.4481, 0.7637], ["Ga", 0.1651, 0.0198, 0.8409], ["O", 0.2082, 0.5848, 0.8307], ["O", 0.9033, 0.0695, 0.9044], ["Ga", 0.0074, 0.9953, 0.6941], ["O", 0.2945, 0.1143, 0.9621], ["Ti", 0.6682, 0.6714, 0.9399], ["O", 0.9884, 0.481, 0.6217], ["Ti", 0.9444, 0.6549, 0.7136], ["O", 0.455, 0.4893, 0.6174], ["Ga", 0.0831, 0.2918, 0.7382], ["O", 0.9973, 0.5393, 0.9643], ["O", 0.1186, 0.7083, 0.7961], ["Ti", 0.2937, 0.1552, 0.6549], ["O", 0.4514, 0.1485, 0.6694], ["Ga", 0.0185, 0.5383, 0.776], ["O", 0.8073, 0.644, 0.9621], ["O", 0.6704, 0.3371, 0.6194], ["Ti", 0.9631, 0.7982, 0.6388], ["Ga", 0.0701, 0.1983, 0.8872], ["O", 0.1324, 0.6597, 0.7075], ["O", 0.8659, 0.3737, 0.9163], ["Ti", 0.128, 0.6957, 0.8357], ["O", 0.8516, 0.6458, 0.6177], ["Ga", 0.8415, 0.9885, 0.9402], ["Ti", 0.8504, 0.5329, 0.9371], ["Ti", 0.3967, 0.5821, 0.7266], ["O", 0.1402, 0.6449, 0.8768], ["Ga", 0.251, 0.4711, 0.8494], ["O", 0.6971, 0.5145, 0.6631], ["O", 0.2269, 0.3465, 0.9638], ["Ti", 0.8046, 0.9563, 0.6416], ["Ga", 0.5831, 0.1758, 0.6416], ["O", 0.4963, 0.5056, 0.7107], ["Ga", 0.9988, 0.3206, 0.6343], ["O", 0.4294, 0.7549, 0.7149], ["O", 0.6325, 0.9335, 0.6605], ["O", 0.3979, 0.568, 0.7626], ["O", 0.0106, 0.6363, 0.9181], ["O", 0.3089, 0.0299, 0.9071], ["Ga", 0.4882, 0.847, 0.6362], ["O", 0.199, 0.5525, 0.6618], ["O", 0.8648, 0.1459, 0.6199], ["Ti", 0.6506, 0.6454, 0.6845], ["O", 0.3132, 0.6476, 0.9647], ["O", 0.198, 0.2675, 0.7637], ["Ga", 0.8945, 0.9038, 0.8849], ["O", 0.8377, 0.6945, 0.7938], ["O", 0.1784, 0.5129, 0.923], ["O", 0.0537, 0.0647, 0.8623], ["O", 0.2096, 0.8805, 0.8548], ["O", 0.3089, 0.3229, 0.6629], ["Ti", 0.3073, 0.8019, 0.7009], ["Ga", 0.2235, 0.1313, 0.7449], ["Ti", 0.8141, 0.4724, 0.6497], ["O", 0.2154, 0.4533, 0.7163], ["O", 0.9508, 0.9465, 0.6179], ["O", 0.7072, 0.5476, 0.9156], ["O", 0.3422, 0.9584, 0.7161], ["Ga", 0.1858, 0.1797, 0.9453], ["O", 0.2088, 0.2505, 0.9115], ["Ga", 0.4697, 0.1886, 0.8982], ["O", 0.0887, 0.3676, 0.8732], ["Ti", 0.7293, 0.2242, 0.9365], ["O", 0.6, 0.1453, 0.9108], ["O", 0.3008, 0.3998, 0.8189], ["Ti", 0.0534, 0.4872, 0.8974], ["Ti", 0.3343, 0.9744, 0.9436], ["O", 0.4874, 0.5873, 0.9173], ["O", 0.1905, 0.8316, 0.9652], ["O", 0.6511, 0.0813, 0.7088], ["O", 0.9477, 0.632, 0.8415], ["Ti", 0.5173, 0.4531, 0.8986], ["O", 0.7911, 0.7886, 0.8573], ["O", 0.0092, 0.6784, 0.6592], ["Ti", 0.346, 0.4821, 0.6445], ["O", 0.8417, 0.4329, 0.7903], ["O", 0.8112, 0.793, 0.6574], ["Ga", 0.0418, 0.8145, 0.78], ["O", 0.0424, 0.9032, 0.8152], ["Ti", 0.1648, 0.8257, 0.8929], ["Ga", 0.788, 0.2698, 0.7001], ["O", 0.6862, 0.7896, 0.707], ["O", 0.651, 0.8489, 0.6168], ["O", 0.7766, 0.8209, 0.9174], ["O", 0.3361, 0.6952, 0.6184], ["O", 0.0998, 0.4322, 0.7708], ["O", 0.4, 0.2245, 0.7281], ["O", 0.7467, 0.5767, 0.7137], ["Ga", 0.4863, 0.1311, 0.7089], ["O", 0.3274, 0.8283, 0.6617]]}, "definitions": "The barrier for holes is the channel's valence edge less the insulator's, and that for electrons is the insulator's conduction edge less the channel's. By our own rule, the glass's valence edge passes over one filled level for every 20 anions, which in oxides usually puts it 0.2 to 0.7 eV under the highest, and with nitrogen can put it further. Its conduction edge passes over up to as many empty levels that are spread over fewer than ten atoms.", "run_times": ["r²SCAN and HSE06 on the channel's crystal (4 atoms): 11 s on 16 vCPUs (Intel Xeon).", "melt, quench and vibrations of the glass with PET-MAD, 6 runs (110 atoms): 2,395 to 4,242 s each on 4 vCPUs (AMD EPYC).", "r²SCAN relaxation of the glass in the DFT code, 6 runs (110 atoms): 220 to 949 s each on 16 vCPUs (AMD EPYC, Intel Xeon).", "levels of the glass in the DFT code, once with HSE06 and twice with dielectric-dependent PBE0, 6 runs (110 atoms): 337 to 811 s each on 16 vCPUs (AMD EPYC, Intel Xeon).", "melt and quench of the insulator on the channel with PET-MAD, 10 runs (298 atoms): 1,313 to 3,995 s each on 16 vCPUs (AMD EPYC).", "r²SCAN relaxation of the stack in the DFT code, 10 runs (388 atoms): 350 to 1,284 s each on 16 vCPUs (AMD EPYC, Intel Xeon)."]}